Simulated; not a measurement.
{"fragment": "MoBr4", "formula": "MoBr4", "covered_by": "H*, 12 in the cell, or 10.7 a nm²", "face": "Mo(110)", "about": "Part of a network of reactions for the thermal atomic layer deposition of Mo on itself. The slab was cut from the crystal at rev-vdW-DF2's lattice (a = 3.149 Å), and is 6.7 Å thick, with its lowest 50% of atoms held. In rev-vdW-DF2's tests of this slab with Cl, CO and an adatom, a finer k-mesh than the energies' moved an energy of adsorption by up to 0.03 eV (1.5%), a wider cell (where the site was the same) by 0.02 eV (0.8%), and more held layers by 0.02 eV (0.9%), where the percentages are of those energies' mean size. ", "method": "Plane-wave PAW DFT in our DFT code. rev-vdW-DF2 made the structures and vibrations, from starts that learned potentials proposed, and r²SCAN+rVV10, optB88-vdW and RPBE are single points on those structures. optB88-vdW is close kin to rev-vdW-DF2, so their agreement shows little. RPBE has no dispersion, so it binds large fragments too weakly, to the slab and to each other. A star marks what is adsorbed. Energies are electronic, with no zero-point energy unless they say so. PET-MAD ran with D3 dispersion. The slab is Mo64, with its lowest 32 atoms held, in a cell of 1.12 nm² by 22.5 Å, with a dipole correction. Its k-mesh is 2×2 shifted for structures and 3×3 for energies, which are extrapolated from a Gaussian smearing of 0.2 eV. Each energy had a search for lower electronic states. rev-vdW-DF2's also tested for a magnet, and the other methods have spin only where it found one. In a bond or a structure the slab's atoms are marked (s) and the layer's (l), and z is from the slab's highest atom under the layer alone. Atoms count as bonded within 1.22 times the sum of their covalent radii plus 0.1 Å, and hollows of different stacking aren't told apart. Wavenumbers are with the slab held still, so by the reduced mass the stretch of a bond to one of its atoms is too low, by up to about half where that atom is much the lighter. The layer is held still too, so the stretch of a heavy atom's bond to one of its light atoms can be several times too low. The layer's copies are spectators, and whatever the equation names is added to them. Every structure has that same count, which stay whole on the slab but are arranged anew, and its energy is taken against the layer alone, as its own search arranged it, which needn't be the lowest way. What is added can squeeze the spectators into the rest of a small cell, which can cost more than on a wide face at this coverage. Only a metal atom that is added, bare or in a complex, may bond to spectators, and not if one of its ligands is their like. Any other bond to one counts as another species, and so as another step. Whether such a layer would form, or last at a process's temperature, isn't tested here.", "the_layer_alone_in_rev-vdW-DF2": {"copies_by_their_bonds": {"H to 3 Mo": 12}}, "known_errors": ["Against 9 binding energies of H, O and small molecules on Ru, Rh and Ir, derived from measurements, the mean absolute error was 0.33 eV (29% of the mean size) in rev-vdW-DF2, 0.49 (43%) in r²SCAN+rVV10, 0.33 (29%) in optB88-vdW and 0.29 (25%) in RPBE. In rev-vdW-DF2, all of them were too strong. RPBE's error is mostly that of NH₃ and two alkanes, which it binds too weakly or not at all. In rev-vdW-DF2, 7 differences between them of over 0.2 eV (0.61 on average) were 25% off, and 100% had the right sign. So rev-vdW-DF2 missed our pass mark (0.2 eV and 25%, with differences under 50% off and 85% right in sign). Trends between faces are barely tested. No measured case had a halogen, a precursor or a large ligand, or was on Mo or a compound.", "In all 26 whole reactions that were checked against tabulated enthalpies (of metal halides, carbonyls and RuO₄), all four methods put the way from the gaseous precursor to the film too far uphill, by a mean 1.6 to 1.9 eV a molecule (47% to 57% of the mean size). Their spread doesn't show this error, and how it's shared among the steps is unknown.", "That check is of clean faces. Among spectators only two values were checked, water's binding among O on Ru and CO's barrier to burning among O on Rh (with 0.44 of a layer, against the measured 0.5), and the mean absolute error was 0.18 eV (20% of the mean size) in rev-vdW-DF2, 0.33 (37%) in r²SCAN+rVV10, 0.18 (21%) in optB88-vdW and 0.27 (30%) in RPBE. These are too few for a pass.", "A lower arrangement may exist. A fragment that is no step's reactant has seldom had such a start.", "Of 161 random states and tops on covered faces, a search twice as long from another seed found one lower by over 0.1 eV for 29 (18%), by 1.12 eV at most, and only a higher one for 25. It found one for 1 of the 2 that had none.", "In 14 random cases with no spin in the narrower cells, VASP's r²SCAN+rVV10 gave the saddles' heights over their two ends within 0.008 eV of this program's on average (1.0% of their mean size), and 0.04 eV at worst."], "search": "The learned potential PET-MAD relaxed 56 starts, and then 32 changes to the lowest. The starts brought the free molecule down onto the layer or into a hole in it, or took its poses from the clean face, so a lower form may lie behind a barrier. One more had DFT's state on the clean face, held while the spectators settled. Some were set aside, as it broke up (12 starts). Another learned potential relaxed the lowest again. DFT relaxed 7 of the proposed structures. The given state is from one that was taken from the path of a step.", "reaction": "MoBr4(g) → MoBr4*", "its_energy_eV": {"covered": {"rev-vdW-DF2": -5.01, "r²SCAN+rVV10": -5.15, "optB88-vdW": -4.84, "RPBE": -2.73, "range": "2.42 eV, 55% of their mean size (0.31 eV without RPBE)", "signs": "agree"}, "clean": {"rev-vdW-DF2": -6.38, "r²SCAN+rVV10": -6.63, "optB88-vdW": -6.23, "RPBE": -4.08}}, "rise_from_the_clean_face_eV": {"rev-vdW-DF2": 1.37, "r²SCAN+rVV10": 1.47, "optB88-vdW": 1.39, "RPBE": 1.35, "range": "0.12 eV, 9% of their mean size (0.10 eV without RPBE)", "signs": "agree"}, "in_rev-vdW-DF2": {"bonded": "Mo to 4 Mo; Br to 3 Mo (×2); Br to 2 Mo", "bonded_on_the_clean_face": "Mo to 3 Mo; Br to 3 Mo (×3); Br to 2 Mo", "bonds_to_the_slab_Å": {"Mo1–Mo(s)": [2.56, 2.66, 2.69, 3.45], "Br3–Mo(s)": [2.76, 2.82, 3.16], "Br4–Mo(s)": [2.75, 2.91], "Br5–Mo(s)": [2.74, 2.76, 2.79]}, "own_bonds_Å": {"Mo1–Br2": 2.48, "Mo1–Br3": 2.64, "Mo1–Br4": 2.63, "Mo1–Br5": 2.83}, "bader_charge_e": -1.12, "bader_charges_e": {"Mo1": 0.7, "Br2": -0.47, "Br3": -0.44, "Br4": -0.47, "Br5": -0.44}, "work_function_eV": {"the_layer_alone": 4.84, "with_it": 4.96}, "wavenumbers_cm-1": "38 45 55 66 82 96 101 109 119 124 142 152 192 199 260", "to_the_nearest_spectators_Å": ["Br4–H(l) 2.79", "Br3–H(l) 2.88", "Br5–H(l) 3.00"], "structure_Å": "Mo1 0.00 0.00 2.08; Br2 1.80 0.25 3.76; Br3 -0.57 2.56 2.40; Br4 -2.54 -0.54 2.45; Br5 0.87 -2.69 2.20; Mo(s) -1.37 -1.05 0.01; Mo(s) -2.25 1.51 -0.06; Mo(s) 1.34 -1.02 0.02; Mo(s) 0.48 1.52 0.07; Mo(s) -0.48 4.09 0.03; Mo(s) -4.09 -1.02 0.03; Mo(s) -0.46 -3.59 -0.01; Mo(s) 2.28 -3.60 0.01; H(l) -1.84 -2.83 1.00; H(l) 1.98 2.53 1.05; H(l) 1.85 -5.28 1.05"}, "doubts": ["Some of these results are doubtful; see the notes after them."], "notes_on_the_results": {"doubts": ["On PET-MAD 12 of 56 starts of MoBr4* broke up, so it may split where it reaches the slab, as most of those starts put it in a ready hole in the layer. Its state is only the lowest that stayed whole.", "In rev-vdW-DF2 4 of 6 starts of MoBr4* on the clean face didn't stay as they were. The lowest of those became Mo* + 4 Br*, 1.16 eV below the given state, which may be short-lived.", "On PET-MAD 110 of 112 starts of MoBr4* on the clean face broke up, so it may split as it lands. Its state is only the lowest that stayed whole."]}, "run_times": ["a search for a fragment's layers with the learned potential PET-MAD (90 atoms): 822 s on 16 vCPUs (AMD EPYC).", "anneals by molecular dynamics, and relaxations with a learned potential, and not DFT (76 atoms): 95 s on one shared H100.", "relaxations with a learned potential, and not DFT, 2 runs (76 to 81 atoms): 1 to 3 s each on one shared H100.", "rev-vdW-DF2 relaxation of a slab in our DFT code, 11 runs (76 to 81 atoms): 32 to 304 s each on 16 vCPUs (AMD EPYC, Intel Xeon).", "rev-vdW-DF2 single point on a slab in our DFT code, with a search for lower electronic states, 6 runs (76 to 81 atoms): 19 to 628 s each on 16 vCPUs (AMD EPYC, Intel Xeon).", "a search for a fragment's poses with the learned potential PET-MAD (69 atoms): 486 s on 16 vCPUs (AMD EPYC).", "a search for a fragment's poses among spectators with the learned potential PET-MAD (81 atoms): 760 s on 16 vCPUs (Intel Xeon).", "a search for spectators' places around a held fragment with the learned potential PET-MAD (81 atoms): 91 s on 16 vCPUs (AMD EPYC).", "r²SCAN+rVV10 single point on a slab in our DFT code, with a search for lower electronic states, 4 runs (76 to 81 atoms): 155 to 288 s each on 16 vCPUs (AMD EPYC).", "optB88-vdW single point on a slab in our DFT code, with a search for lower electronic states, 4 runs (76 to 81 atoms): 38 to 231 s each on 16 vCPUs (AMD EPYC).", "RPBE single point on a slab in our DFT code, with a search for lower electronic states, 4 runs (76 to 81 atoms): 41 to 317 s each on 16 vCPUs (AMD EPYC, Intel Xeon).", "rev-vdW-DF2 force constants of an adsorbate by finite differences in our DFT code (81 atoms): 760 s on 16 vCPUs (AMD EPYC).", "rev-vdW-DF2 relaxation with a molecule's height held in our DFT code, with the learned potential PET-MAD choosing the steps, 2 runs (81 atoms): 417 to 549 s each on 16 vCPUs (AMD EPYC, Intel Xeon)."]}